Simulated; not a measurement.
{"formula": "TmCuAs2", "space_group": "P4/nmm", "property": "plasma frequency and Fermi velocity", "method": {"name": "r²SCAN", "program": "Our DFT code and BoltzTraP2 26.3.1", "known_error": "In our tests on 28 metals, its plasma frequencies missed the measured ones by 13% in the median and were mostly too high, most of all in the magnets Fe and FeSn, at 1.7 and 2.6 times the measured."}, "notes": ["BoltzTraP2 interpolated the bands from 12816 irreducible k-points. The sums over the Fermi surface are at 300 K, without spin–orbit coupling. The plasma frequency is Drude's, unscreened. All electrons are taken to have one mean free path λ, which isn't calculated. Correlations that make electrons heavier are left out.", "The remaining notes are on the crystal's structure and ground state.", "Tm is calculated as trivalent, with its 4f electrons held in the core, so their moment and levels are left out. Its PAW file is pslibrary's, regenerated with an added f projector that was set by agreement with VASP."], "structure": {"origin_choice": 2, "cell": {"a": 3.846, "c": 9.772}, "sites": [["Tm", "2c", 0.25, 0.25, 0.2651], ["Cu", "2a", 0.75, 0.25, 0], ["As", "2b", 0.75, 0.25, 0.5], ["As", "2c", 0.25, 0.25, 0.838]], "relaxed_in": "r²SCAN", "starting_structure": "a measured one from the Crystallography Open Database"}, "values": {"plasma_frequency_eV": 5.47, "rms_fermi_velocity_1e5_m_per_s": 11.0, "resistivity_times_mean_free_path_1e-16_ohm_m2": 20.1, "lowest_plasma_frequency_eV": 1.26, "highest_plasma_frequency_eV": 6.64, "resistivity_times_mean_free_path_along_best_axis_1e-16_ohm_m2": 13.7, "resistivity_times_mean_free_path_along_worst_axis_1e-16_ohm_m2": 267}, "ground_state": {"method": "r²SCAN", "program": "our DFT code", "energy_above_hull_meV_per_atom": 0, "magnetic_order_without_4f_moments": "none"}, "notes_on_the_results": {"notes": ["The plasma frequency is 6.64 eV in the ab plane and 1.26 along c, with a root mean square of 5.47. On their own k-mesh, these sums have 0.17 states per eV and atom at the Fermi level.", "The resistivity times λ is 13.7 × 10⁻¹⁶ Ω m² in the ab plane and 267 along c, with a harmonic mean of 20.1."]}, "run_times": {"this_property": ["Our DFT code, r²SCAN single point with band energies, 2 runs (8 atoms, 294 k-points): 15 s (bands at 60 k-points) and 23 s (bands at 147 k-points) on 4 vCPUs (AMD EPYC).", "Our DFT code, r²SCAN single point with band energies, 21 runs (8 atoms, 294 k-points): from 11 s (bands at 320 k-points) to 38 s (bands at 1,831 k-points) on 16 vCPUs (AMD EPYC), summing to 8.0 min.", "BoltzTraP2, band interpolation and Boltzmann transport, 5 runs (8 atoms, 4 bands): from 10 s (60 irreducible k-points) to 51 s (2,268 irreducible k-points) on 4 vCPUs (AMD EPYC), summing to 1.7 min.", "BoltzTraP2, band interpolation and Boltzmann transport, 2 runs (8 atoms, 4 bands): 3.0 min (6,250 irreducible k-points) and 12 min (12,816 irreducible k-points) on 32 vCPUs (Intel Xeon).", "Together these used 10 vCPU-hours."]}}